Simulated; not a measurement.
{"series": "Ions by the loss of Cl from MOCl4, in the gas", "what_changes": "the central atom, M", "about": "These values are gathered from the members' own records, and the series may have further members that aren't given here. A pair of members is compared in the methods that have both. The methods disagree on it if two put it in opposite orders, each by more than any stated margin, and it's otherwise too close to tell if one is within that margin. Signs are counted likewise. A percentage is null where the mean size is within the margin. Agreement between methods doesn't show that they're right.", "quantities": [{"quantity": "the threshold at 0 K of dissociative attachment, with the electron on what is lost, in eV", "methods_and_checks": ["A threshold is the least energy that an electron has to bring for the parts at rest, with no barrier or resonance calculated, and a negative one means that the step gives out energy. Single points in PySCF, in a triple-zeta basis with diffuse functions (quadruple zeta for CCSD(T)), on ωB97X-D3(BJ) structures, with a shared spin–orbit shift and, unless the value is vertical, zero-point energy. A member may never have been made. Each ion has the lowest form that any start reached. Other isomers weren't searched for, and may lie lower. Thresholds of attachment aren't checked against measurements."], "members": [{"member": "e⁻ + CrOCl4 → CrOCl3 + Cl⁻", "note": "In ωB97M-V, CrOCl4 is a mixture of spins (⟨S²⟩ is 1.04, against 0.00 for a pure singlet), and no energy is corrected for that. In the reference determinant of B2GP-PLYP-D3(BJ), CrOCl3 is a mixture of spins (⟨S²⟩ is 1.31, against 0.75 for a pure doublet), which makes B2GP-PLYP-D3(BJ) less sure.", "ωB97M-V": -3.03, "PBE0-D3(BJ)": -2.82, "r²SCAN-D4": -2.8, "B2GP-PLYP-D3(BJ)": -2.22, "CCSD(T)": -3.05}, {"member": "e⁻ + MoOCl4 → MoOCl3 + Cl⁻", "ωB97M-V": -1.76, "PBE0-D3(BJ)": -1.48, "r²SCAN-D4": -1.24, "B2GP-PLYP-D3(BJ)": -1.3, "CCSD(T)": -1.5}, {"member": "e⁻ + WOCl4 → WOCl3 + Cl⁻", "ωB97M-V": -0.83, "PBE0-D3(BJ)": -0.58, "r²SCAN-D4": -0.42, "B2GP-PLYP-D3(BJ)": -0.48, "CCSD(T)": -0.65}, {"member": "e⁻ + RuOCl4 → RuOCl3 + Cl⁻", "ωB97M-V": -2.2, "PBE0-D3(BJ)": -2.01, "r²SCAN-D4": -1.83, "B2GP-PLYP-D3(BJ)": -1.63, "CCSD(T)": -1.89}, {"member": "e⁻ + OsOCl4 → OsOCl3 + Cl⁻", "ωB97M-V": -1.36, "PBE0-D3(BJ)": -1.18, "r²SCAN-D4": -1.08, "B2GP-PLYP-D3(BJ)": -0.99, "CCSD(T)": -1.15}, {"member": "e⁻ + IrOCl4 → IrOCl3 + Cl⁻", "ωB97M-V": -2.28, "PBE0-D3(BJ)": -2.01, "r²SCAN-D4": -1.81, "B2GP-PLYP-D3(BJ)": -2.22, "CCSD(T)": -2.2}], "agreement": {"margin": 0.05, "all methods": {"on_each_member's_sign": {"agree": 6, "disagree": 0}, "on_each_pair's_order": {"agree": 13, "disagree": 0, "too_close_to_tell": 2}}, "PBE0-D3(BJ) against ωB97M-V": {"on_each_member's_sign": {"agree": 6, "disagree": 0}, "on_each_pair's_order": {"agree": 14, "disagree": 0, "too_close_to_tell": 1}, "mean_difference": 0.23, "mean_absolute_difference_as_percent_of_the_mean_size": 12.0, "mean_absolute_difference_in_changes_between_members_as_percent_of_their_mean_size": 5.5}, "r²SCAN-D4 against ωB97M-V": {"on_each_member's_sign": {"agree": 6, "disagree": 0}, "on_each_pair's_order": {"agree": 14, "disagree": 0, "too_close_to_tell": 1}, "mean_difference": 0.38, "mean_absolute_difference_as_percent_of_the_mean_size": 19.9, "mean_absolute_difference_in_changes_between_members_as_percent_of_their_mean_size": 14.5}, "B2GP-PLYP-D3(BJ) against ωB97M-V": {"on_each_member's_sign": {"agree": 6, "disagree": 0}, "on_each_pair's_order": {"agree": 14, "disagree": 0, "too_close_to_tell": 1}, "mean_difference": 0.437, "mean_absolute_difference_as_percent_of_the_mean_size": 22.9, "mean_absolute_difference_in_changes_between_members_as_percent_of_their_mean_size": 31.7}, "CCSD(T) against ωB97M-V": {"on_each_member's_sign": {"agree": 6, "disagree": 0}, "on_each_pair's_order": {"agree": 15, "disagree": 0}, "mean_difference": 0.17, "mean_absolute_difference_as_percent_of_the_mean_size": 9.2, "mean_absolute_difference_in_changes_between_members_as_percent_of_their_mean_size": 15.6}}}, {"quantity": "the threshold at 0 K of dissociative ionisation, in eV", "methods_and_checks": ["A threshold is the least energy that an electron has to bring for the parts at rest, with no barrier or resonance calculated, and a negative one means that the step gives out energy. Single points in PySCF, in a triple-zeta basis with diffuse functions (quadruple zeta for CCSD(T)), on ωB97X-D3(BJ) structures, with a shared spin–orbit shift and, unless the value is vertical, zero-point energy. A member may never have been made. Each ion has the lowest form that any start reached. Other isomers weren't searched for, and may lie lower. The check that follows covers only the members that are marked as within it. On 16 measured thresholds of dissociative ionisation (of halomethanes, three hydrides and three carbonyls), ωB97M-V is off by a mean of 0.25 eV (2.1%), which passes the limit of 3% that was set beforehand, as do its trends."], "members": [{"member": "e⁻ + CrOCl4 → CrOCl3⁺ + Cl + 2 e⁻", "note": "ωB97M-V is 0.72 eV from CCSD(T) for this value, so the main value is unsure. CCSD(T) is unsure, since its triples move it by 0.82 eV for this value. Its own record has more doubts.", "ωB97M-V": 10.89, "PBE0-D3(BJ)": 10.8, "r²SCAN-D4": 10.38, "B2GP-PLYP-D3(BJ)": 8.7, "CCSD(T)": 10.18}, {"member": "e⁻ + MoOCl4 → MoOCl3⁺ + Cl + 2 e⁻", "ωB97M-V": 10.67, "PBE0-D3(BJ)": 10.7, "r²SCAN-D4": 10.76, "B2GP-PLYP-D3(BJ)": 10.62, "CCSD(T)": 10.64}, {"member": "e⁻ + WOCl4 → WOCl3⁺ + Cl + 2 e⁻", "ωB97M-V": 10.92, "PBE0-D3(BJ)": 10.93, "r²SCAN-D4": 10.96, "B2GP-PLYP-D3(BJ)": 10.87, "CCSD(T)": 10.87}, {"member": "e⁻ + RuOCl4 → RuOCl3⁺ + Cl + 2 e⁻", "ωB97M-V": 11.4, "PBE0-D3(BJ)": 11.18, "r²SCAN-D4": 11.08, "B2GP-PLYP-D3(BJ)": 11.44, "CCSD(T)": 11.4}, {"member": "e⁻ + OsOCl4 → OsOCl3⁺ + Cl + 2 e⁻", "ωB97M-V": 11.66, "PBE0-D3(BJ)": 11.49, "r²SCAN-D4": 11.37, "B2GP-PLYP-D3(BJ)": 11.61, "CCSD(T)": 11.64}, {"member": "e⁻ + IrOCl4 → IrOCl3⁺ + Cl + 2 e⁻", "ωB97M-V": 11.42, "PBE0-D3(BJ)": 11.35, "r²SCAN-D4": 11.33, "B2GP-PLYP-D3(BJ)": 11.37, "CCSD(T)": 11.33}], "agreement": {"margin": 0.05, "all methods": {"on_each_member's_sign": {"agree": 6, "disagree": 0}, "on_each_pair's_order": {"agree": 11, "disagree": 2, "too_close_to_tell": 2}}, "PBE0-D3(BJ) against ωB97M-V": {"on_each_member's_sign": {"agree": 6, "disagree": 0}, "on_each_pair's_order": {"agree": 13, "disagree": 0, "too_close_to_tell": 2}, "mean_difference": -0.085, "mean_absolute_difference_as_percent_of_the_mean_size": 0.9, "mean_absolute_difference_in_changes_between_members_as_percent_of_their_mean_size": 25.8}, "r²SCAN-D4 against ωB97M-V": {"on_each_member's_sign": {"agree": 6, "disagree": 0}, "on_each_pair's_order": {"agree": 11, "disagree": 1, "too_close_to_tell": 3}, "mean_difference": -0.18, "mean_absolute_difference_as_percent_of_the_mean_size": 2.0, "mean_absolute_difference_in_changes_between_members_as_percent_of_their_mean_size": 61.0}, "B2GP-PLYP-D3(BJ) against ωB97M-V": {"on_each_member's_sign": {"agree": 6, "disagree": 0}, "on_each_pair's_order": {"agree": 12, "disagree": 1, "too_close_to_tell": 2}, "mean_difference": -0.392, "mean_absolute_difference_as_percent_of_the_mean_size": 3.6, "mean_absolute_difference_in_changes_between_members_as_percent_of_their_mean_size": 158.8}, "CCSD(T) against ωB97M-V": {"on_each_member's_sign": {"agree": 6, "disagree": 0}, "on_each_pair's_order": {"agree": 12, "disagree": 1, "too_close_to_tell": 2}, "mean_difference": -0.15, "mean_absolute_difference_as_percent_of_the_mean_size": 1.3, "mean_absolute_difference_in_changes_between_members_as_percent_of_their_mean_size": 53.8}}}, {"quantity": "the threshold at 0 K of dissociative attachment, with the electron on what remains, in eV", "methods_and_checks": ["A threshold is the least energy that an electron has to bring for the parts at rest, with no barrier or resonance calculated, and a negative one means that the step gives out energy. Single points in PySCF, in a triple-zeta basis with diffuse functions (quadruple zeta for CCSD(T)), on ωB97X-D3(BJ) structures, with a shared spin–orbit shift and, unless the value is vertical, zero-point energy. A member may never have been made. Each ion has the lowest form that any start reached. Other isomers weren't searched for, and may lie lower. Thresholds of attachment aren't checked against measurements."], "members": [{"member": "e⁻ + CrOCl4 → CrOCl3⁻ + Cl", "note": "CCSD(T) is unsure, since its triples move it by 0.88 eV for this value. In ωB97M-V, CrOCl4 is a mixture of spins (⟨S²⟩ is 1.04, against 0.00 for a pure singlet), and no energy is corrected for that.", "ωB97M-V": -4.06, "PBE0-D3(BJ)": -3.66, "r²SCAN-D4": -3.12, "B2GP-PLYP-D3(BJ)": -3.6, "CCSD(T)": -3.73}, {"member": "e⁻ + MoOCl4 → MoOCl3⁻ + Cl", "note": "ωB97M-V is 0.36 eV from CCSD(T) for this value, so the main value is unsure. CCSD(T) is unsure, since its triples move it by 0.83 eV for this value.", "ωB97M-V": -1.41, "PBE0-D3(BJ)": -0.97, "r²SCAN-D4": -0.48, "B2GP-PLYP-D3(BJ)": -0.69, "CCSD(T)": -1.05}, {"member": "e⁻ + WOCl4 → WOCl3⁻ + Cl", "ωB97M-V": 0.23, "PBE0-D3(BJ)": 0.58, "r²SCAN-D4": 0.93, "B2GP-PLYP-D3(BJ)": 0.76, "CCSD(T)": 0.45}, {"member": "e⁻ + RuOCl4 → RuOCl3⁻ + Cl", "note": "ωB97M-V is 0.42 eV from CCSD(T) for this value, so the main value is unsure. CCSD(T) is unsure, since its triples move it by 0.71 eV for this value.", "ωB97M-V": -2.69, "PBE0-D3(BJ)": -2.22, "r²SCAN-D4": -1.7, "B2GP-PLYP-D3(BJ)": -1.82, "CCSD(T)": -2.27}, {"member": "e⁻ + OsOCl4 → OsOCl3⁻ + Cl", "ωB97M-V": -1.22, "PBE0-D3(BJ)": -0.81, "r²SCAN-D4": -0.41, "B2GP-PLYP-D3(BJ)": -0.65, "CCSD(T)": -0.97}, {"member": "e⁻ + IrOCl4 → IrOCl3⁻ + Cl", "note": "The methods disagree on the spin of IrOCl3⁻: the quartet is lower in r²SCAN-D4, by up to 0.07 eV. The relaxed IrOCl3⁻ is taken as the doublet in every method. In the reference determinant of B2GP-PLYP-D3(BJ), IrOCl3⁻ is a mixture of spins (⟨S²⟩ is 1.06, against 0.75 for a pure doublet), which makes B2GP-PLYP-D3(BJ) less sure.", "ωB97M-V": -2.57, "PBE0-D3(BJ)": -2.16, "r²SCAN-D4": -1.79, "B2GP-PLYP-D3(BJ)": -2.13, "CCSD(T)": -2.43}], "agreement": {"margin": 0.05, "all methods": {"on_each_member's_sign": {"agree": 6, "disagree": 0}, "on_each_pair's_order": {"agree": 13, "disagree": 1, "too_close_to_tell": 1}}, "PBE0-D3(BJ) against ωB97M-V": {"on_each_member's_sign": {"agree": 6, "disagree": 0}, "on_each_pair's_order": {"agree": 15, "disagree": 0}, "mean_difference": 0.413, "mean_absolute_difference_as_percent_of_the_mean_size": 20.4, "mean_absolute_difference_in_changes_between_members_as_percent_of_their_mean_size": 2.7}, "r²SCAN-D4 against ωB97M-V": {"on_each_member's_sign": {"agree": 6, "disagree": 0}, "on_each_pair's_order": {"agree": 14, "disagree": 1}, "mean_difference": 0.858, "mean_absolute_difference_as_percent_of_the_mean_size": 42.3, "mean_absolute_difference_in_changes_between_members_as_percent_of_their_mean_size": 7.6}, "B2GP-PLYP-D3(BJ) against ωB97M-V": {"on_each_member's_sign": {"agree": 6, "disagree": 0}, "on_each_pair's_order": {"agree": 13, "disagree": 1, "too_close_to_tell": 1}, "mean_difference": 0.598, "mean_absolute_difference_as_percent_of_the_mean_size": 29.5, "mean_absolute_difference_in_changes_between_members_as_percent_of_their_mean_size": 11.0}, "CCSD(T) against ωB97M-V": {"on_each_member's_sign": {"agree": 6, "disagree": 0}, "on_each_pair's_order": {"agree": 14, "disagree": 1}, "mean_difference": 0.287, "mean_absolute_difference_as_percent_of_the_mean_size": 14.1, "mean_absolute_difference_in_changes_between_members_as_percent_of_their_mean_size": 7.0}}}]}